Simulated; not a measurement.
{"title": "Ge₂H₆(g) → GeH₃* + GeH₃*, at the two atoms of one dimer (bare Ge and bare P) on otherwise H-covered Ge(001)-2×1", "sort": "dissociative adsorption", "process": "epitaxy on Ge from the vapour, or its doping, pretreatment or contamination", "equation": "Ge₂H₆(g) → GeH₃* + GeH₃*", "surface": "H-covered Ge(001)-2×1: rows of dimers, eight to a cell. Each dangling bond bears H, except at the reacting site. The site is the two atoms of one dimer (Ge and P), which are bare. What it costs to uncover a site isn't counted. In the equation, * marks a group on the surface.", "molecules": ["digermane"], "series": [{"series": "dissociative adsorption, as the site's atoms change (reaction: Ge₂H₆(g) → GeH₃* + GeH₃*; crystal: Ge; face: (001)-2×1; cover of the other sites: H; site: the two atoms of one dimer)", "what_changes": "the site's atoms", "here": "at the two atoms of one dimer (bare Ge and bare P)"}, {"series": "dissociative adsorption, as the reaction changes (crystal: Ge; face: (001)-2×1; cover of the other sites: H; at the two atoms of one dimer (bare Ge and bare P))", "what_changes": "the reaction", "here": "Ge₂H₆(g) → GeH₃* + GeH₃*"}], "method": {"slab": "The slab has 7 atomic layers, and was built at the bulk's r²SCAN+rVV10 lattice constants. Its lowest two layers are held, as is the underside's ending of H. The top's reconstruction and cover were chosen, and weren't tested against others. For this record DFT relaxed all but the 64 held atoms of the slab's 158 (Ge₁₁₁PH₄₆), in a periodic cell of 16.00 by 16.00 Å at 90° (2.56 nm²) that is 27.5 Å high.", "dft": "Plane-wave PAW DFT in our DFT code, with a cutoff of 510 eV (around which the plane waves fade out), the single k-point (0.25, 0.25), Gaussian smearing of 0.02 eV and a dipole correction. Each gas is one molecule in a box, at the same cutoff. Structures were converged on r²SCAN+rVV10's own forces, to 0.03 eV/Å unless a doubt says otherwise, by our optimiser, in which a learned potential only chooses the next point. Each energy is then a single point with a search for lower electronic states, magnetic ones included. The values in HSE06-D3(BJ), rev-vdW-DF2 and RPBE are such single points on r²SCAN+rVV10's structures, and not those methods' own minima or saddles. RPBE has no dispersion term, so can put a state that dispersion binds, as it does a large adsorbed molecule, far too high.", "search": "Paths were searched with the potential PET-MAD (PET-MAD-S 1.6, learned from r²SCAN without spin), with D3(BJ) added. From 2 choices of reacting atoms it relaxed 99 poses with the bonds half made, tried to climb from 9 of them to saddles, and drove the bonds from 10 other starts, and found 6 paths, repeats included. The choices were of these sorts: GeH₃ goes to the Ge atom and GeH₃ to the P atom; GeH₃ goes to the P atom and GeH₃ to the Ge atom. 2 of the lowest paths were then tried in DFT. The record gives one that runs downhill from the gas if there is one, and otherwise the lowest, preferring those without side reactions. Each saddle has a negative curvature in DFT, and was followed down on both sides. A lower path, or another reaction altogether, may exist. Any barrier between the gas and the path's start wasn't searched for in DFT.", "clusters": "A value “on a cluster” is the slab's in HSE06-D3(BJ), plus the named method's less HSE06-D3(BJ)'s on H18Ge10P, which is cut from each structure around the reacting atoms, with H on its 12 cut bonds. A gas is its own cluster. Those runs are our DFT code's, all-electron and scalar-relativistic, with the functionals in x2c-TZVPPall with added diffuse functions, and with no counterpoise correction. Whatever the cluster leaves out, such as most of a molecule's binding by dispersion, stays the hybrid's. As a test of the cut, the change from r²SCAN+rVV10 to HSE06-D3(BJ) in the barrier differs by 0.01 eV between cluster and slab, or 1% of that value.", "zero_point_terms": "They are harmonic, from the vibrations of 14 atoms at and around the reacting bonds, with all the others held. Each is for r²SCAN+rVV10's own states, and needn't suit a method whose value is between others."}, "known_errors": ["This sort of step missed our check against measurements. Against 3 measured activation energies of hydrides' and HCl's sticking on Si(001) and Ge(001), with zero-point terms added and the lowest of our mechanisms for each, r²SCAN+rVV10 was off by 0.33 eV on average (98% of their mean size), and too low in each. On the same structures the error was 0.26 eV (77%) in HSE06-D3(BJ), 0.21 eV (62%) in rev-vdW-DF2, 0.19 eV (57%) in RPBE. An apparent activation energy of sticking is only a rough measure of the saddle's energy from the gas.", "In 94 random steps of this kind, a second search with two to four times the tries found a path more than 0.1 eV lower, or one with no barrier, in 6, where barriers averaged 1.0 eV. Six slower ones hadn't ended, and neither search can find a mechanism that wasn't among its routes.", "On our structures, mostly of non-metals, VASP's single points repeated 133 of r²SCAN+rVV10's barriers to 0.008 eV on average (1% of their mean size), and 159 reaction energies to 0.012 eV (1%). A finer k-mesh moved such values by under 0.01 eV on average (under 1%), and by 0.17 eV at most.", "Energies are electronic ones, extrapolated to no smearing, with no zero-point, thermal or entropy terms and no spin–orbit coupling. They hold for this slab and coverage, and the slab's size wasn't varied for this case."], "reacting_bonds": {"site_and_mechanism": "GeH₃ goes to the Ge atom and GeH₃ to the P atom", "bonds_to_form": ["Ge159–Ge11", "Ge160–P12"], "bonds_to_break": ["Ge159–Ge160"]}, "outcome": "One saddle was found on the path.", "values": [{"quantity": "barrier", "definition": "The energy of the saddle less that of the path's start.", "eV": {"r²SCAN+rVV10": 0.67, "HSE06-D3(BJ)": 0.71, "rev-vdW-DF2": 0.66, "RPBE": 0.75, "ωB97M-V on a cluster": 0.86}, "agreement": "The slab's 3 methods with dispersion span 0.05 eV, or 7% of r²SCAN+rVV10's value.", "zero_point_term_to_add_eV": {"r²SCAN+rVV10": -0.06}}, {"quantity": "saddle's energy from the gas", "definition": "The energy of the saddle less that of the reactants apart. It's negative where the saddle lies below the gas's level.", "eV": {"r²SCAN+rVV10": 0.33, "HSE06-D3(BJ)": 0.19, "rev-vdW-DF2": 0.35, "RPBE": 1.0, "ωB97M-V on a cluster": 0.39}, "agreement": "The slab's 3 methods with dispersion agree on the sign, and span 0.16 eV, or 48% of r²SCAN+rVV10's value. RPBE, without dispersion, has the same sign as r²SCAN+rVV10.", "zero_point_term_to_add_eV": {"r²SCAN+rVV10": -0.05}}, {"quantity": "reverse barrier", "definition": "The energy of the saddle less that of the path's end.", "eV": {"r²SCAN+rVV10": 0.97, "HSE06-D3(BJ)": 1.03, "rev-vdW-DF2": 0.99, "RPBE": 0.93, "ωB97M-V on a cluster": null}, "agreement": "The slab's 3 methods with dispersion span 0.06 eV, or 6% of r²SCAN+rVV10's value.", "zero_point_term_to_add_eV": {"r²SCAN+rVV10": -0.07}}, {"quantity": "largest rise", "definition": "Each method's own largest rise from one state to a later one, between the reactants and the products, among the states that it calculated. In r²SCAN+rVV10 it's from the path's start to the saddle.", "eV": {"r²SCAN+rVV10": 0.67, "HSE06-D3(BJ)": 0.71, "rev-vdW-DF2": 0.66, "RPBE": 1.0, "ωB97M-V on a cluster": 0.86}, "agreement": "The slab's 3 methods with dispersion span 0.05 eV, or 7% of r²SCAN+rVV10's value.", "zero_point_term_to_add_eV": {"r²SCAN+rVV10": -0.06}}, {"quantity": "adsorption energy", "definition": "The energy of the path's start less that of the reactants apart. It's negative where the gas binds, before it reacts. Only places near the reacting sites were searched.", "eV": {"r²SCAN+rVV10": -0.35, "HSE06-D3(BJ)": -0.52, "rev-vdW-DF2": -0.31, "RPBE": 0.25, "ωB97M-V on a cluster": -0.47}, "agreement": "The slab's 3 methods with dispersion agree on the sign, and span 0.21 eV, or 60% of r²SCAN+rVV10's value. RPBE, without dispersion, has the opposite sign to r²SCAN+rVV10.", "zero_point_term_to_add_eV": {"r²SCAN+rVV10": 0.01}}, {"quantity": "reaction energy", "definition": "The energy of the path's end less that of the reactants apart. It's negative where the step releases energy. The product is the minimum in which this path ends, and may not be the lowest.", "eV": {"r²SCAN+rVV10": -0.64, "HSE06-D3(BJ)": -0.84, "rev-vdW-DF2": -0.64, "RPBE": 0.07, "ωB97M-V on a cluster": null}, "agreement": "The slab's 3 methods with dispersion agree on the sign, and span 0.20 eV, or 31% of r²SCAN+rVV10's value. RPBE, without dispersion, has the opposite sign to r²SCAN+rVV10.", "zero_point_term_to_add_eV": {"r²SCAN+rVV10": 0.02}}], "rate_constants": {"about": "log₁₀ of rates in s⁻¹ over one saddle at one site, by harmonic transition-state theory. Each takes its method's energies, and r²SCAN+rVV10's quantum vibrations of the atoms that the zero-point terms cover, with those under 50 cm⁻¹ raised to that. The spread is that of the methods with dispersion. It isn't the whole error, since tunnelling, other paths, anharmonic motion and the other atoms' entropy are left out. None is given where a barrier is too low for the theory, or from a molecule that the method binds by under 3kT. They haven't been checked against measurements, and aren't rates of growth or etching.", "tables": [{"of": "From the gas over the saddle. It's for a free site and an ideal gas at 1 Torr, and holds while adsorbed molecules mostly desorb again. None is given where they would mostly fill the site.", "rates": [{"celsius": 300, "log10_per_second": {"r²SCAN+rVV10": -1.2, "HSE06-D3(BJ)": 0.0, "rev-vdW-DF2": -1.3, "RPBE": -7.0, "ωB97M-V on a cluster": -1.7}, "spread_in_decades": 1.7}, {"celsius": 400, "log10_per_second": {"r²SCAN+rVV10": -0.6, "HSE06-D3(BJ)": 0.4, "rev-vdW-DF2": -0.8, "RPBE": -5.7, "ωB97M-V on a cluster": -1.1}, "spread_in_decades": 1.5}, {"celsius": 500, "log10_per_second": {"r²SCAN+rVV10": -0.3, "HSE06-D3(BJ)": 0.6, "rev-vdW-DF2": -0.4, "RPBE": -4.6, "ωB97M-V on a cluster": -0.7}, "spread_in_decades": 1.3}]}, {"of": "From the path's start over the saddle. The molecule can desorb instead, so this doesn't rank gases by how readily they react.", "rates": [{"celsius": 300, "log10_per_second": {"r²SCAN+rVV10": 6.9, "HSE06-D3(BJ)": 6.5, "rev-vdW-DF2": 7.0, "RPBE": null, "ωB97M-V on a cluster": 5.3}, "spread_in_decades": 1.7}, {"celsius": 400, "log10_per_second": {"r²SCAN+rVV10": 7.7, "HSE06-D3(BJ)": 7.4, "rev-vdW-DF2": 7.8, "RPBE": null, "ωB97M-V on a cluster": 6.3}, "spread_in_decades": 1.5}, {"celsius": 500, "log10_per_second": {"r²SCAN+rVV10": 8.3, "HSE06-D3(BJ)": 8.1, "rev-vdW-DF2": 8.4, "RPBE": null, "ωB97M-V on a cluster": 7.1}, "spread_in_decades": 1.3}]}, {"of": "Backwards from the path's end over the saddle.", "rates": [{"celsius": 300, "log10_per_second": {"r²SCAN+rVV10": 4.3, "HSE06-D3(BJ)": 3.8, "rev-vdW-DF2": 4.1, "RPBE": 4.7}, "spread_in_decades": 0.5}, {"celsius": 400, "log10_per_second": {"r²SCAN+rVV10": 5.5, "HSE06-D3(BJ)": 5.1, "rev-vdW-DF2": 5.3, "RPBE": 5.8}, "spread_in_decades": 0.4}, {"celsius": 500, "log10_per_second": {"r²SCAN+rVV10": 6.4, "HSE06-D3(BJ)": 6.0, "rev-vdW-DF2": 6.3, "RPBE": 6.7}, "spread_in_decades": 0.4}]}]}, "notes": ["ωB97M-V on a cluster gave no energy for the path's end. A closed shell or a doublet on the cluster can't stand for the slab's spin."], "states": {"about": "All of these are r²SCAN+rVV10's, unless a key names another method. An atom's number is its place in the cell, and a bonded neighbour is any atom within about 1.3 times the sum of the covalent radii, which at a saddle can be a mere contact. Energies count from the surface before the step, with any arriving gas far away. An imaginary wavenumber is from DFT's curvature along a direction that the optimiser's model gave, so its size is a lower limit. Stiff vibrations are the harmonic ones above 1300 cm⁻¹, of the atoms around the reacting bonds alone. Bader's charges are left out where their basins were doubtful, and on a slab with covalent bonds between like atoms, where their signs can mislead. Löwdin's are on another scale, and are too positive by the electrons that their orbitals miss, as their mean shows. Atoms' moments are Hirshfeld's. A slab's gap and edges are those of the whole thin slab at its k-points, surface states and underside included, so they aren't the material's own. Those points omit Γ, so they can overstate even the slab's gap, and serve only to compare states. Where a molecule has no bound empty level, its LUMO is a state of its box. The dipole is the whole cell's, and is positive where its positive end is on top.", "in_order": [{"state": "the surface before the step", "is": "a minimum", "bonded_neighbours_Å": {"Ge11": "P12 2.42, Ge23 2.48, Ge27 2.48", "P12": "Ge28 2.38, Ge24 2.38, Ge11 2.42"}, "loewdin_charges_e": {"Ge11": 0.08, "P12": -0.12, "mean of all atoms": 0.03}, "moments_muB": {"cell": 1.0, "Ge11": 0.52}, "gap_eV": {"r²SCAN+rVV10": 0.9, "HSE06-D3(BJ)": 1.23}, "band_edges_from_the_vacuum_eV": {"r²SCAN+rVV10": {"highest_filled": -4.96, "lowest_empty": -4.05}, "HSE06-D3(BJ)": {"highest_filled": -5.1, "lowest_empty": -3.88}}, "dipole_e_Å": 0.09}, {"state": "the arriving gas", "is": "a molecule of Ge₂H₆", "lengths_Å": {"Ge159–Ge160": 2.4}, "stiff_vibrations_per_cm": [2136, 2141, 2145, 2146, 2155, 2156], "bonded_neighbours_Å": {"Ge159": "H166 1.52, H165 1.52, H164 1.52, Ge160 2.40", "Ge160": "H162 1.52, H163 1.52, H161 1.52, Ge159 2.40"}, "loewdin_charges_e": {"Ge159": 0.28, "Ge160": 0.28, "mean of all atoms": 0.04}, "homo_lumo_gap_eV": {"r²SCAN+rVV10": 6.99, "HSE06-D3(BJ)": 7.16}}, {"state": "the path's start", "is": "a minimum", "energy_eV": -0.35, "lengths_Å": {"Ge159–Ge11": 4.12, "Ge160–P12": 4.41, "Ge159–Ge160": 2.41}, "stiff_vibrations_per_cm": [2111, 2116, 2129, 2134, 2138, 2146], "bonded_neighbours_Å": {"Ge11": "P12 2.42, Ge27 2.47, Ge23 2.47", "P12": "Ge28 2.38, Ge24 2.38, Ge11 2.42", "Ge159": "H164 1.53, H165 1.53, H166 1.53, Ge160 2.41", "Ge160": "H163 1.52, H162 1.53, H161 1.53, Ge159 2.41"}, "loewdin_charges_e": {"Ge11": 0.08, "P12": -0.12, "Ge159": 0.25, "Ge160": 0.26, "mean of all atoms": 0.03}, "moments_muB": {"cell": 1.0, "Ge11": 0.48}, "gap_eV": {"r²SCAN+rVV10": 0.88, "HSE06-D3(BJ)": 1.2}, "dipole_e_Å": 0.12}, {"state": "the saddle", "is": "a saddle", "energy_eV": 0.33, "lengths_Å": {"Ge159–Ge11": 2.54, "Ge160–P12": 3.64, "Ge159–Ge160": 2.69}, "angles_deg": {"Ge160–Ge159–Ge11": 85, "Ge159–Ge160–P12": 84}, "imaginary_wavenumber_per_cm": 90, "stiff_vibrations_per_cm": [1793, 2060, 2079, 2092, 2122, 2143], "bonded_neighbours_Å": {"Ge11": "P12 2.43, Ge27 2.47, Ge23 2.47, Ge159 2.54", "P12": "Ge28 2.38, Ge24 2.38, Ge11 2.43", "Ge159": "H165 1.53, H164 1.54, H166 1.58, Ge11 2.54, Ge160 2.69", "Ge160": "H163 1.52, H162 1.53, H161 1.53, Ge159 2.69"}, "loewdin_charges_e": {"Ge11": 0.1, "P12": -0.13, "Ge159": 0.2, "Ge160": 0.29, "mean of all atoms": 0.03}, "moments_muB": {"cell": 1.0, "Ge160": 0.37, "Ge11": 0.14}, "gap_eV": {"r²SCAN+rVV10": 0.83, "HSE06-D3(BJ)": 1.16}, "dipole_e_Å": 0.11}, {"state": "the path's end", "is": "a minimum", "energy_eV": -0.64, "lengths_Å": {"Ge159–Ge11": 2.42, "Ge160–P12": 2.31, "Ge159–Ge160": 4.02}, "stiff_vibrations_per_cm": [2116, 2132, 2134, 2140, 2152, 2156], "bonded_neighbours_Å": {"Ge11": "P12 2.40, Ge159 2.42, Ge23 2.44, Ge27 2.48", "P12": "Ge160 2.31, Ge24 2.39, Ge11 2.40, Ge28 2.48", "Ge159": "H164 1.52, H166 1.53, H165 1.53, Ge11 2.42", "Ge160": "H163 1.52, H161 1.52, H162 1.52, P12 2.31"}, "loewdin_charges_e": {"Ge11": 0.06, "P12": 0.03, "Ge159": 0.27, "Ge160": 0.37, "mean of all atoms": 0.03}, "moments_muB": {"cell": 1.0, "Ge28": 0.15, "P12": 0.11}, "gap_eV": {"r²SCAN+rVV10": 0.21, "HSE06-D3(BJ)": 0.39}, "dipole_e_Å": 0.43}]}, "structures": {"about": "Positions in Å of the reacting groups and the atoms that hold them, with the vacuum along +z. The slab is periodic in its plane, so two bonded atoms may be printed a cell apart. The minima and saddles are r²SCAN+rVV10's.", "the path's start": "Ge11 8.93 8.01 15.28; P12 11.35 8.01 15.40; Ge23 8.14 6.00 14.07; Ge24 11.84 6.10 14.06; Ge27 8.13 10.00 14.06; Ge28 11.85 9.90 14.05; Ge159 6.46 6.27 18.07; Ge160 8.74 6.68 18.71; H161 8.97 6.09 20.10; H162 9.73 6.02 17.75; H163 9.04 8.17 18.76; H164 6.03 4.87 18.50; H165 5.55 7.29 18.76; H166 6.24 6.38 16.56", "the saddle": "Ge11 8.93 8.01 15.26; P12 11.35 8.00 15.41; Ge23 8.14 6.00 14.05; Ge24 11.84 6.10 14.05; Ge27 8.14 10.01 14.04; Ge28 11.84 9.90 14.05; Ge159 7.50 7.94 17.35; Ge160 9.78 7.19 18.59; H161 9.25 6.77 19.97; H162 10.44 6.01 17.89; H163 10.75 8.36 18.72; H164 6.89 6.64 17.88; H165 7.38 9.08 18.37; H166 6.41 8.35 16.29", "the path's end": "Ge11 8.67 7.92 15.33; P12 11.07 7.90 15.24; Ge23 8.06 5.94 14.04; Ge24 11.80 5.97 14.04; Ge27 8.14 9.99 14.07; Ge28 11.94 9.95 14.16; Ge159 7.95 8.03 17.64; Ge160 11.95 7.77 17.37; H161 11.21 6.72 18.18; H162 13.42 7.38 17.20; H163 11.83 9.14 18.02; H164 7.99 6.65 18.29; H165 8.86 8.97 18.43; H166 6.53 8.58 17.68"}, "run_times": ["relaxations with the learned potential PET-MAD and D3(BJ) (158 atoms): 52 s on 8 vCPUs (AMD EPYC).", "search for the step's paths with the learned potential PET-MAD and D3(BJ) (166 atoms): 2,347 s on 16 vCPUs (AMD EPYC).", "r²SCAN+rVV10 relaxation in our DFT code, with the learned potential PET-MAD choosing the steps, 5 runs (158 to 166 atoms): 828 to 2,395 s each on 16 vCPUs (AMD EPYC, Intel Xeon).", "r²SCAN+rVV10 single point in our DFT code, with a search for lower electronic states, 8 runs (158 to 166 atoms): 451 to 1,869 s each on 16 vCPUs (AMD EPYC, Intel Xeon, Intel Xeon 6975P-C).", "r²SCAN+rVV10 relaxation of a molecule in our DFT code, with the learned potential PET-MAD choosing the steps (8 atoms): 21 s on 8 vCPUs (AMD EPYC).", "r²SCAN+rVV10 single point of a molecule in our DFT code, with a search for lower electronic states (8 atoms): 20 s on 8 vCPUs (AMD EPYC).", "r²SCAN+rVV10 search for saddles and their ends in our DFT code, with the learned potential PET-MAD choosing the steps (166 atoms): 15,582 s on 16 vCPUs (Intel Xeon).", "rev-vdW-DF2 single point of a molecule in our DFT code, with a search for lower electronic states (8 atoms): 14 s on 8 vCPUs (AMD EPYC).", "RPBE single point of a molecule in our DFT code, with a search for lower electronic states (8 atoms): 6 s on 8 vCPUs (AMD EPYC).", "HSE06-D3(BJ) single point of a molecule in our DFT code, with a search for lower electronic states (8 atoms): 18 s on 8 vCPUs (AMD EPYC).", "rev-vdW-DF2 single point in our DFT code, with a search for lower electronic states (158 atoms): 250 s on 16 vCPUs (AMD EPYC).", "RPBE single point in our DFT code, with a search for lower electronic states (158 atoms): 684 s on 16 vCPUs (Intel Xeon).", "HSE06-D3(BJ) single point in our DFT code, with a search for lower electronic states (158 atoms): 42 s on one H100.", "rev-vdW-DF2 single points on 3 structures in our DFT code, with a search for lower electronic states (166 atoms): 1,340 s on 16 vCPUs (AMD EPYC).", "RPBE single points on 3 structures in our DFT code, with a search for lower electronic states (166 atoms): 1,353 s on 16 vCPUs (Intel Xeon).", "HSE06-D3(BJ) single points on 3 structures in our DFT code, with a search for lower electronic states (166 atoms): 126 s on one H100.", "r²SCAN+rVV10 force constants by finite differences in our DFT code, 4 runs (158 to 166 atoms): 2,924 to 16,960 s each on 16 vCPUs (AMD EPYC, Intel Xeon).", "r²SCAN+rVV10 force constants by finite differences in our DFT code (8 atoms): 106 s on 8 vCPUs (AMD EPYC).", "single points of a molecule or a capped cluster in HSE06-D3(BJ), ωB97M-V, r²SCAN+rVV10, in a triple-zeta basis, in our DFT code, 2 runs (8 to 21 atoms): 7 to 74 s each on 8 vCPUs (AMD EPYC).", "single points of a molecule or a capped cluster in HSE06-D3(BJ), ωB97M-V, r²SCAN+rVV10, in a triple-zeta basis, in our DFT code, 2 runs (29 atoms): 63 to 140 s each on 16 vCPUs (AMD EPYC, Intel Xeon)."]}